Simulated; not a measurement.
{"formula": "La2AmO5", "space_group": "C2/c", "property": "effective masses", "method": {"name": "r²SCAN without spin–orbit coupling or phonons, as the bare bands' conductivity masses, averaged over each edge's carriers at 300 K", "program": "The DFT code and BoltzTraP2 26.3.1"}, "notes": ["A carrier's mass is the harmonic mean over directions.", "The distance to the next band is the least at one k-point, among the states within 0.1 eV of the edge.", "A density-of-states mass is that of one band with both spins which would hold as many carriers.", "The moments are held in their order, which a real crystal may have lost at 300 K. Another order, even of nearly the same energy, can halve or double a heavy mass.", "Values are capped at 50 mₑ. A heavier mass is only rough, and the interpolation's noise can make it far too light.", "In reality an actinide's 5f bands are much changed by spin–orbit coupling and by correlation, which are left out, so the figures for any edge that is made of them are only a rough guide.", "Coordinates of k are in the reciprocal axes of the conventional cell.", "The remaining notes are on the crystal's structure and ground state.", "Nearly all the compounds of Am from which the hull is built are copies of like elements' compounds, so a missing competing phase is likelier than usual.", "A partly filled 5f shell has several states in r²SCAN, and a calculation can end in one that is up to 0.1 eV per atom above the lowest, with another gap and another ranking of the magnetic orders. In our tests against measurement, r²SCAN bound trivalent americium too weakly, by about 0.8 eV for each Am atom, and tetravalent by 0.4. So it can make americium divalent where it really isn't.", "r²SCAN puts the filled 5f levels of americium too high and the empty ones too low, so the real gap may be much wider than r²SCAN's, as it was by 1.5 to 2 eV in our tests of three dioxides.", "With spin–orbit coupling a gap in r²SCAN is usually too narrow, so it needn't be nearer the real one than the gap without.", "r²SCAN can choose the wrong magnetic order, or give one to a crystal that really has none."], "caution": "Some of these results are doubtful; see the notes after them.", "values": {"electron_mass_mₑ": 12, "electron_masses_by_direction_mₑ": {"along c": 4.3, "normal to the bc plane": "over 50", "along b": "over 50"}, "electron_density_of_states_mass_mₑ": 10, "effective_density_of_conduction_states_at_300_K_per_cm3": 8.2e+20, "conduction_bottom_at": "Γ", "distance_to_the_next_conduction_band_of_its_spin_eV": 0.1, "distance_to_the_conduction_bottom_of_the_other_spin_eV": 1.64, "hole_mass_mₑ": 11, "hole_masses_by_direction_mₑ": {"at 17° from c": 5.2, "at 17° from the normal to the bc plane": 19, "along b": 25}, "hole_density_of_states_mass_mₑ": 10, "effective_density_of_valence_states_at_300_K_per_cm3": 8.1e+20, "valence_top_at": "zone-boundary point k = (0.5, 0.5, 0)", "distance_to_the_next_valence_band_of_its_spin_eV": 0.0, "distance_to_the_valence_top_of_the_other_spin_eV": 1.44}, "structure": {"cell": {"a": 12.263, "b": 5.75, "c": 7.951, "beta": 110.34}, "sites": [["La", "8f", 0.1728, 0.4694, 0.3317], ["Am", "4a", 0, 0, 0], ["O", "4e", 0, 0.1858, 0.25], ["O", "8f", 0.137, 0.2394, 0.0265], ["O", "8f", 0.1598, 0.2533, 0.605]], "relaxed_in": "r²SCAN", "starting_structure": "a guess, made by putting other elements into another crystal's structure, with its cell estimated from like compounds, by learned potentials and a fit to DFT's volumes"}, "ground_state": {"method": "r²SCAN", "program": "dft", "energy_above_hull_meV_per_atom": 16, "magnetic_order": "ferromagnetic"}, "notes_on_the_results": {"notes": ["The conduction band comes within 0.02 eV of its bottom at a point near k = (0, 0.25, 0) too.", "Electrons, whose edge lies at Γ: 4.33 mₑ along c, 51 normal to the bc plane and 140 along b, with a harmonic mean of 11.7. Their band comes within 0.02 eV of that edge at a point near k = (0, 0.25, 0), where the gap counts as direct. Their density-of-states mass, that of one band with both spins which would hold as many carriers as all their valleys do, is 10.2 mₑ. At the edge's own wavevector, the next band of its spin lies 0.48 eV higher. Among the states within 0.1 eV of the edge, that vertical distance falls to about 0.10 eV. The other spin's edge lies about 1.64 eV higher.", "The valence band comes within 0.02 eV of its top at a point near k = (0, 0.25, 0) too.", "HSE06 puts the valence top at Γ, so the holes' masses may differ from these.", "The gap of these bands, 0.79 eV, is well under HSE06's, 2.66, so their edges may be other states than the real ones, or have other shapes.", "The remaining notes are on the crystal's structure and ground state.", "The ground state's moments on americium are the spins alone, without the orbital moments that spin–orbit coupling brings. The real moments on americium, and their order, may be quite different, or they may vanish."], "on_the_method": {"known_error": "We have no test on magnets or on bands as narrow as its electrons' and holes', whose masses depend strongly on the functional, and whose real carriers often hop as small polarons."}}, "run_times": {"this_property": ["r²SCAN single point with band energies, 6 runs (16 atoms, 180 k-points, spin-polarised): from 51 s (bands at 72 k-points) to 2.3 min (bands at 320 k-points) on 16 vCPUs (Intel Xeon), summing to 8.9 min.", "BoltzTraP2, band interpolation and Boltzmann transport (16 atoms, 6 bands, 543 irreducible k-points): 10 s on 4 vCPUs (AMD EPYC).", "Together these used 2.4 vCPU-hours."]}}